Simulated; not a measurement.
{"formula": "Rb2KPaF8", "space_group": "I-4m2", "property": "electric field gradients and quadrupole couplings", "method": {"name": "r²SCAN", "program": "dft", "known_error": "In our tests on 74 crystals, 83 quadrupole couplings of various elements lay typically 10% from the measured ones, and within 25% four times in five, though small ones can be far off."}, "notes": ["The gradients are for atoms at rest. Vzz is the tensor's principal value of largest size. A coupling is the size of eQVzz/h, for the isotope's tabulated quadrupole moment Q (Stone, IAEA, INDC(NDS)-0833, 2021). A site's number counts its element's sites in the structure's order. The gradients are calculated with harder PAW data than usual, which can change the gradients at elements other than Pa by about a tenth.", "Spin–orbit coupling is left out, which can move the gradients at and beside Pa. In our tests it moved some heavy elements' by next to nothing, and Bi's in Bi₂Se₃ by over half.", "The remaining notes are on the crystal's structure and ground state.", "Few compounds of Pa have been made, so a missing competing phase is likelier than usual.", "Where empty 5f levels set the gap, that in r²SCAN can be far narrower than a hybrid functional's, and we haven't tested it against measurement.", "With spin–orbit coupling a gap in r²SCAN is usually too narrow, so it needn't be nearer the real one than the gap without."], "values": {"sites": {"Rb1": {"Vzz_1e21_V_per_m2": -1.42, "asymmetry": 0.0, "isotope": "87Rb", "quadrupole_coupling_size_MHz": 4.6, "highest_NQR_line_MHz": 2.3}, "Rb2": {"Vzz_1e21_V_per_m2": 5.82, "asymmetry": 0.0, "isotope": "87Rb", "quadrupole_coupling_size_MHz": 18.8, "highest_NQR_line_MHz": 9.39}, "K": {"Vzz_1e21_V_per_m2": -0.68, "asymmetry": 0.0, "isotope": "39K", "quadrupole_coupling_size_MHz": 0.989, "highest_NQR_line_MHz": 0.495}, "Pa": {"Vzz_1e21_V_per_m2": -0.54, "asymmetry": 0.0, "Vzz_axis": "along c"}, "F": {"Vzz_1e21_V_per_m2": 5.02, "asymmetry": 0.03}}}, "structure": {"cell": {"a": 6.147, "c": 11.865}, "sites": [["Rb", "2a", 0, 0, 0], ["Rb", "2c", 0, 0.5, 0.25], ["K", "2b", 0, 0, 0.5], ["Pa", "2d", 0, 0.5, 0.75], ["F", "16j", 0.2055, 0.2896, 0.642]], "relaxed_in": "r²SCAN", "starting_structure": "a calculated one from the Alexandria database"}, "ground_state": {"method": "r²SCAN", "program": "dft", "energy_above_hull_meV_per_atom": 3, "magnetic_order": "none"}, "run_times": {"this_property": ["r²SCAN single point with electric field gradients (12 atoms, 200 k-points, 800 eV cutoff): 36 s on 4 vCPUs (AMD EPYC)."]}}